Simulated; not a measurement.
{"formula": "AgAsBr4", "space_group": "C2/c", "property": "band gap", "method": {"name": "HSE06, without phonons or spin–orbit coupling, but for the values that name the coupling", "program": "dft", "known_error": "In our tests on 80 compounds of Cu or Ag, HSE06 missed the measured gap by 0.35 eV on average, and was usually too narrow."}, "notes": ["HSE06's band edges were sought on its k-mesh, at points where the ground state's bands lie at or near their edges, and where its own levels pointed to a narrower gap. So a place that symmetry doesn't fix is usually taken from those bands, and is only rough.", "Coordinates of k are in the reciprocal axes of the conventional cell."], "values": {"band_gap_eV": 2.73, "gap_type": "indirect", "valence_top_at": "zone-boundary point k = (0, 1, 0)", "conduction_bottom_at": "near k = (0.1, 1, 0.2)", "least_direct_gap_eV": 2.86, "least_direct_gap_at": "zone-boundary point k = (0, 1, 0)", "band_gap_with_spin_orbit_eV": 2.67}, "structure": {"cell": {"a": 7.85, "b": 15.463, "c": 6.729, "beta": 124.53}, "sites": [["Ag", "4e", 0, 0.0727, 0.25], ["As", "4e", 0, 0.5837, 0.25], ["Br", "8f", 0.2187, 0.3105, 0.7317], ["Br", "8f", 0.2486, 0.4349, 0.2322]], "relaxed_in": "r²SCAN+rVV10", "starting_structure": "a calculated one from the Alexandria database"}, "ground_state": {"method": "r²SCAN+rVV10", "program": "dft", "energy_above_hull_meV_per_atom": 24, "band_gap_eV": 2.16, "magnetic_order": "none"}, "notes_on_the_results": {"notes": ["At their nearest, the two edges' k-points lie 0.29 Å⁻¹ apart.", "The gap with spin–orbit coupling is HSE06's, less the 0.06 eV that the coupling takes from the gap in r²SCAN on this structure."]}, "run_times": {"this_property": ["HSE06 single point with band energies (12 atoms, 36 k-points, bands at 6 k-points): 35 s on 16 vCPUs (AMD EPYC).", "r²SCAN single point, 2 runs (12 atoms): 7 s (36 k-points) and 25 s (120 k-points) on 4 vCPUs (Intel Xeon).", "r²SCAN single point with band energies (12 atoms, 36 k-points, bands at 73 k-points): 13 s on 16 vCPUs (Intel Xeon).", "r²SCAN single point with band energies, 2 runs (12 atoms, 36 k-points): 16 s (bands at 16 k-points) and 16 s (bands at 15 k-points) on 4 vCPUs (Intel Xeon).", "r²SCAN+SOC single point with band energies (12 atoms, 36 k-points, with a search for the band edges over many further k-points): 17 s on 16 vCPUs (Intel Xeon).", "Together these used 22 vCPU-minutes.", "Of these, the runs added for a study of the band edges with spin–orbit coupling (methods run: r²SCAN, r²SCAN+SOC) used 12 vCPU-minutes.", "A calculation may also rest on runs that weren't added for it."]}}